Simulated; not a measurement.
{"formula": "Y2ScIn", "space_group": "P4/mmm", "property": "optical response and colour of a metal", "method": {"name": "r²SCAN", "program": "dft", "known_error": "In our tests on 21 metals, its reflectance near 633 nm missed the measured one by 4 percentage points in the median, but by 19 to 28 in copper, TiN and AuAl₂, and in an earlier test by 38 in VN."}, "notes": ["The spectrum is that of independent particles, without local fields or spin–orbit coupling. The free electrons' damping isn't calculated, but taken as 0.1 eV. The transitions between bands are smeared by 0.1 eV, and their lifetimes, which would smooth peaks and dips, are left out.", "A reflectance is a flat surface's at normal incidence, and the colour is that of its mirror reflection in daylight. They and ε are means over polarisations. The film is free-standing and has that mean ε, and the sunlight is AM1.5G. The sphere is far smaller than the wavelength, and a value for a range is a mean over photon energy. The dip is the lowest clear local minimum from 390 to 750 nm, and its place is only rough.", "These are the figures of the magnetic order that is given, and can change much with that order. The plasma energy and colour can be far off if the moments are false.", "The lowest plasmon is taken as the first energy at which ε₁ rises through zero with an ε₂ under 2, or under 5 if that zero is sharp. The strongest peak of energy loss can lie far higher. Over 8 eV ε₁ often grazes zero, so the plasmon can be many eV wide, and another zero could have counted. Its energy hasn't been tested against measurement.", "The remaining notes are on the crystal's structure and ground state.", "r²SCAN can give a metal moments that are too large, or that the real one lacks, and can choose the wrong order."], "caution": "The crystal's structure or ground state is in some doubt; see the notes after the results.", "values": {"unscreened_plasma_energy_of_free_electrons_eV": 2.68, "polarisation_of_plasmon_and_onset": "none, as they are those of the mean ε", "lowest_plasmon_eV": 12.69, "interband_onset_eV": null, "reflectance_percent": {"450 nm": 39, "550 nm": 53, "633 nm": 61, "650 nm": 60}, "permittivity_at_633_nm": {"ε1": -7.2, "ε2": 16}, "dip_in_reflectance": {"wavelength_nm": 420, "reflectance_percent": 33}, "interband_ε2": {"0.5 eV": 49, "0.75 eV": 37, "1 eV": 31, "1.25 eV": 35, "1.5 eV": 28, "2 eV": 15, "3 eV": 7.6, "5 eV": 6.8}, "plasmonic_quality_−ε1/ε2_at_633_nm": 0.45, "colour_CIELAB": {"L*": 78, "a*": 3, "b*": 17, "C*": 17}, "sunlight_absorbed_by_an_opaque_piece_percent": 43, "daylight_through_a_10_nm_film_percent": 38, "width_of_hyperbolic_range_eV": 0.0, "absorption_of_a_small_sphere_in_water_um2_per_um3": {"400 to 700 nm": 25, "700 to 1350 nm": 5.1}, "mean_interband_ε2_from_800_to_2500_nm": 35}, "structure": {"cell": {"a": 4.811, "c": 4.688}, "sites": [["Y", "2e", 0, 0.5, 0.5], ["Sc", "1a", 0, 0, 0], ["In", "1c", 0.5, 0.5, 0]], "relaxed_in": "r²SCAN", "starting_structure": "a calculated one from the Alexandria database"}, "ground_state": {"method": "r²SCAN", "program": "dft", "energy_above_hull_meV_per_atom": 42, "magnetic_order": "ferromagnetic", "kind_of_order_is_decided_in_this_method": false}, "notes_on_the_results": {"notes": ["The free electrons' plasma energy is 2.68 eV (2.6 across c and 2.8 along c). The mean ε₁ first rises through zero at 0.69 eV, but with an ε₂ of 42 that is too damped to count as a plasmon. The lowest zero that is sharp, or has little loss, is the plasmon at 12.69 eV.", "Up to 8 eV, the mean ε₂ of the transitions between bands has local peaks of 9.8 at 3.3 eV and 9.2 at 5.5 eV. It is already over 1 at 0.3 eV, the lowest energy that is looked at, so no onset is given. A clear window, in which it stays under 1 just above the plasmon, is looked for only where the plasmon lies under 5 eV.", "Between 0.5 and 5 eV, a small sphere of it in water absorbs with its most prominent peak at 2.77 eV, where its cross-section for each volume is 34 μm² per μm³ and ε is −0.33 + 7.3i. By 5 eV that cross-section has risen further, to 63. The sphere's plasmon needs ε₁ near −3.5 and a small ε₂.", "From 4.23 eV to 5.53 eV, ε₁ is negative for one polarisation and positive for another, and that is the widest of several such stretches. But to count as hyperbolic it has to be larger in size than ε₂ in both, and no such range is 0.05 eV wide. Within that stretch it comes nearest at 4.94 eV, where ε is −2.0 + 7.4i across c and 1.5 + 5.7i along c.", "The remaining notes are on the crystal's structure and ground state.", "The magnetic order is undecided, since the lowest states are too close to rank with confidence."]}, "run_times": {"this_property": ["r²SCAN single point with independent-particle optics (4 atoms, 1,936 k-points, 968-point k-mesh for the optics, 71 bands, k·p interpolation between the k-points, spin-polarised): 89 s on 4 vCPUs (AMD EPYC)."]}}